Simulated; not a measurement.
{"formula": "MgPSeS2", "space_group": "C2/m", "property": "dielectric response", "method": {"name": "r²SCAN perturbation theory for the field, and r²SCAN+rVV10 finite displacements for the vibrations, at 0 K", "program": "dft", "known_error": "In our tests against measurements, in r²SCAN, electronic permittivities of main-group and closed-shell compounds were typically 4% too high (65 crystals), and static ones under 20 were 4% off (85, mostly measured at room temperature)."}, "notes": ["The indices and the reflectance, at normal incidence, hold well below the gap and above the vibrations, and the polarisability is by Clausius and Mossotti's relation. A single permittivity is a mean over directions, and the single index and the reflectance follow from the mean electronic permittivity. The principal indices are listed lowest first, and the birefringence is their spread.", "Tensors have x along a and y in the plane of a and b, and a Born tensor is that of the atom at its site's listed position, with a row for each direction of the field.", "The listed frequencies are harmonic, at Γ and transverse, with each degenerate set given once. Stability away from Γ wasn't calculated.", "The remaining notes are on the crystal's structure and ground state.", "The gap in r²SCAN+rVV10 is typically 20 to 30% too narrow, by our tests."], "values": {"static_permittivity": 7.74, "electronic_permittivity": 5.13, "ionic_permittivity": 2.61, "refractive_index": 2.26, "principal_refractive_indices": [2.003, 2.366, 2.404], "birefringence": 0.401, "reflectance_below_the_gap": 0.15, "electronic_polarisability_Å3_per_formula_unit": 15.3, "static_permittivity_tensor": [[9.49, 0, -0.13], [0, 9.29, 0], [-0.13, 0, 4.46]], "electronic_permittivity_tensor": [[5.77, 0, -0.09], [0, 5.6, 0], [-0.09, 0, 4.02]], "born_charges_e": [{"site": "Mg", "mean": 2.08, "tensor": [[2.48, 0, 0.02], [0, 2.53, 0], [0.04, 0, 1.23]]}, {"site": "P", "mean": 2.07, "tensor": [[2.7, 0, -0.16], [0, 2.57, 0], [-0.07, 0, 0.95]]}, {"site": "Se", "mean": -1.21, "tensor": [[-1.78, 0, -0.03], [0, -1.16, 0], [0.09, 0, -0.68]]}, {"site": "S", "mean": -1.47, "tensor": [[-1.7, 0.48, 0.08], [0.45, -1.97, -0.12], [-0.03, 0.06, -0.75]]}], "infrared_active_frequencies_cm-1": [140, 147, 172, 183, 202, 217, 240, 262, 331, 391, 517, 566], "permittivity_that_each_adds": [0.05, 0.02, 0.09, 0.0, 0.3, 0.34, 0.7, 0.61, 0.05, 0.12, 0.17, 0.17], "other_optical_frequencies_cm-1": [72, 105, 119, 152, 182, 221, 229, 232, 249, 261, 270, 334, 496, 561, 567], "highest_polar_longitudinal_frequency_cm-1": 593}, "structure": {"cell": {"a": 6.222, "b": 10.607, "c": 6.987, "beta": 106.26}, "sites": [["Mg", "4g", 0, 0.1696, 0], ["P", "4i", 0.4397, 0, 0.836], ["Se", "4i", 0.2545, 0, 0.2606], ["S", "8j", 0.2409, 0.3385, 0.239]], "relaxed_in": "r²SCAN+rVV10", "starting_structure": "a calculated one from the Open Quantum Materials Database"}, "ground_state": {"method": "r²SCAN+rVV10", "program": "dft", "energy_above_hull_meV_per_atom": 5, "magnetic_order": "none"}, "notes_on_the_results": {"notes": ["Light that passes straight through the layers has indices of 2.366 and 2.403, which differ by 0.037.", "For a field straight across the layers the static permittivity is 4.46. Of the 2.61 that the ions add to the mean permittivity, 0.70 comes from the vibration at 240 cm⁻¹ (kinetic energy 51% Mg and 39% S), 0.61 from that at 262 cm⁻¹ (57% S and 38% Mg) and 0.34 from that at 217 cm⁻¹ (60% S and 29% Mg). The lowest vibration that adds 0.1 or more is at 202 cm⁻¹ (50% Mg, 23% P and 21% S), and adds 0.30. The polar vibrations' mean frequency, weighted by what each adds and taken over inverse squares, is 249 cm⁻¹. That leaves out those under 172 cm⁻¹, which together add only 0.07.", "The lowest optical vibration's kinetic energy is 58% Se, 21% S and 21% Mg, and the highest one's 62% P and 37% S.", "The structure's symmetry forbids piezoelectricity."]}, "run_times": {"this_property": ["r²SCAN+rVV10 finite-difference Γ-point phonons with their ground state (10 atoms, 84 k-points): 51 s on 16 vCPUs (AMD EPYC).", "r²SCAN DFPT permittivity and Born charges with their ground state (10 atoms, 84 k-points, further k-points of its own for the field's response): 22 s on 16 vCPUs (AMD EPYC).", "Together these used 19 vCPU-minutes."]}}